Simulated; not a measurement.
{"formula": "BaSrCaMg", "space_group": "P4mm", "property": "Bader charges", "method": {"name": "r²SCAN, with Bader's analysis of the density", "program": "our DFT code", "known_error": "In our tests on over 100 crystals, our DFT code's and VASP's mean charges of an element differed by 0.01 e in the median, and by about 0.3 e at most, in perchlorates, where our DFT code's match a calculation with all the electrons."}, "notes": ["A Bader charge is not an oxidation state: in a salt it's usually smaller, and in an alloy it also counts how the atoms share the space.", "Our own script averages the atoms' charges, and gives any maximum of the density on a bond between two like atoms of a non-metal or metalloid to those atoms.", "Electrons between the atoms, as in an electride, count as an atom's unless the density has a maximum there."], "values": {"mean_charges_e": {"Ba": 0.79, "Sr": 1.01, "Ca": -0.45, "Mg": -1.35}, "mean_basin_volumes_Å3": {"Ba": 40.5, "Sr": 29.6, "Ca": 59.8, "Mg": 53.3}}, "structure": {"cell": {"a": 4.279, "c": 10.001}, "sites": [["Ba", "1a", 0, 0, 0], ["Sr", "1a", 0, 0, 0.4205], ["Ca", "1b", 0.5, 0.5, 0.6954], ["Mg", "1b", 0.5, 0.5, 0.2251]], "relaxed_in": "r²SCAN", "starting_structure": "a calculated one from the Alexandria database"}, "ground_state": {"method": "r²SCAN", "program": "our DFT code", "energy_above_hull_meV_per_atom": 49, "magnetic_order": "none"}, "run_times": {"this_property": ["Our DFT code, r²SCAN single point with Bader charges (4 atoms, 1,152 k-points): 26 s on 4 vCPUs (Intel Xeon)."]}}